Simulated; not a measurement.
{"formula": "La2Ir4CuSi3", "space_group": "P-4m2", "property": "plasma frequency and Fermi velocity", "method": {"name": "r²SCAN", "program": "The DFT code and BoltzTraP2 26.3.1", "known_error": "In our tests on 28 metals, its plasma frequencies missed the measured ones by 13% in the median and were mostly too high, most of all in the magnets Fe and FeSn, at 1.7 and 2.6 times the measured."}, "notes": ["BoltzTraP2 interpolated the bands from 288 irreducible k-points. The sums over the Fermi surface are at 300 K, without spin–orbit coupling. The plasma frequency is Drude's, unscreened. All electrons are taken to have one mean free path λ, which isn't calculated. Correlations that make electrons heavier are left out."], "values": {"plasma_frequency_eV": 3.26, "rms_fermi_velocity_1e5_m_per_s": 3.69, "resistivity_times_mean_free_path_1e-16_ohm_m2": 18.6, "lowest_plasma_frequency_eV": 2.02, "highest_plasma_frequency_eV": 3.72, "resistivity_times_mean_free_path_along_best_axis_1e-16_ohm_m2": 14.8, "resistivity_times_mean_free_path_along_worst_axis_1e-16_ohm_m2": 38.3}, "structure": {"cell": {"a": 4.17, "c": 10.109}, "sites": [["La", "2g", 0, 0.5, 0.2572], ["Ir", "1a", 0, 0, 0], ["Ir", "1b", 0.5, 0.5, 0], ["Ir", "2g", 0, 0.5, 0.6347], ["Cu", "1c", 0.5, 0.5, 0.5], ["Si", "1d", 0, 0, 0.5], ["Si", "2g", 0, 0.5, 0.8754]], "relaxed_in": "r²SCAN", "starting_structure": "a calculated one from the Alexandria database"}, "ground_state": {"method": "r²SCAN", "program": "dft", "energy_above_hull_meV_per_atom": 41, "magnetic_order": "none"}, "notes_on_the_results": {"notes": ["The plasma frequency is 3.72 eV in the ab plane and 2.02 along c, with a root mean square of 3.26. On their own k-mesh, these sums have 0.53 states per eV and atom at the Fermi level.", "The resistivity times λ is 14.8 × 10⁻¹⁶ Ω m² in the ab plane and 38.3 along c, with a harmonic mean of 18.6."]}, "run_times": {"this_property": ["r²SCAN single point with band energies (10 atoms, 256 k-points, bands at 50 k-points): 23 s on 4 vCPUs (AMD EPYC).", "r²SCAN single point with band energies, 4 runs (10 atoms, 256 k-points): from 13 s (bands at 126 k-points) to 31 s (bands at 320 k-points) on 16 vCPUs (AMD EPYC), summing to 87 s.", "BoltzTraP2, band interpolation and Boltzmann transport, 3 runs (10 atoms, 6 bands): from 3 s (50 irreducible k-points) to 3 s (288 irreducible k-points) on 4 vCPUs (AMD EPYC), summing to 9 s.", "Together these used 25 vCPU-minutes."]}}